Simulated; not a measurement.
{"material": "amorphous Ti₆₇Nb₂₇Ta₆ oxide", "nominal_atomic_percent": {"Nb": 8.53, "O": 68.4, "Ta": 1.9, "Ti": 21.17}, "how_its_cells_were_made": "The learned potential PET-MAD-S 1.6 cooled 6 melts of about 99 atoms (starting temperature 3200 to 3700 K) at 70 to 81 K/ps, with its pressure corrected to DFT's, to 45% of their starting temperature, and then to 300 K in a few ps. VASP, in r²SCAN+rVV10 without spin, then relaxed each glass's atoms and volume at 0 K. Springs kept the hot anions from pairing. So fast a quench leaves more disorder than a real glass has, and the composition may really crystallise or unmix.", "cell": "Number 6 of 6. One cell's values scatter about the glass's.", "atoms_in_the_cell": {"Nb": 9, "O": 69, "Ta": 1, "Ti": 22}, "structure": {"method": "A learned potential's quench, last relaxed in r²SCAN+rVV10 by our DFT code.", "cubic_cell_side_angstrom": 10.774, "positions_angstrom": {"Nb": [[8.54, 10.38, 5.91], [8.02, 0.13, 1.29], [0.79, 4.63, 0.88], [2.55, 1.73, 5.39], [4.84, 0.12, 2.6], [5.15, 8.12, 6.8], [7.45, 9.36, 8.83], [7.52, 5.79, 4.28], [8.41, 5.97, 9.75]], "O": [[9.3, 5.8, 7.93], [1.49, 10.69, 5.5], [7.8, 3.7, 4.1], [3.78, 9.25, 5.96], [3.41, 0.59, 3.99], [10.6, 0.87, 8.77], [6.32, 9.32, 10.3], [1.68, 6.02, 4.96], [7.07, 0.51, 5.12], [7.33, 3.73, 1.12], [5.81, 5.56, 3.61], [4.72, 4.62, 7.6], [10.28, 3.21, 1.7], [9.04, 9.16, 1.79], [2.81, 3.52, 5.2], [9.69, 5.7, 0.3], [3.99, 1.23, 6.56], [0.84, 4.89, 2.98], [5.25, 7.57, 1.49], [2.04, 3.13, 1.26], [3.7, 0.76, 9.34], [0.39, 7.42, 6.61], [3.88, 0.56, 1.14], [5.77, 7.56, 5.17], [10.12, 3.34, 7.82], [1.47, 1.88, 7.03], [9.99, 9.47, 7.13], [0.66, 4.15, 9.88], [4.83, 3.02, 10.77], [1.62, 6.91, 8.83], [1.13, 2.29, 3.81], [1.56, 4.7, 7.18], [7.68, 8.76, 6.74], [4.51, 5.84, 10.12], [7.19, 5.1, 6.19], [7.11, 4.68, 9.41], [0.6, 9.13, 10.64], [8.71, 10.27, 10.2], [7.49, 7.47, 3.16], [8.71, 7.86, 8.92], [1.42, 1.05, 0.18], [5.8, 2.44, 8.49], [3.68, 7.02, 7.09], [7.82, 0.28, 7.89], [2.84, 3.22, 9.25], [9.73, 1.0, 6.3], [5.63, 2.92, 5.44], [8.12, 1.63, 2.69], [6.72, 1.11, 0.34], [4.27, 9.17, 3.35], [5.58, 9.88, 7.79], [5.48, 1.83, 3.05], [9.47, 9.67, 4.43], [8.44, 2.38, 9.71], [8.73, 5.43, 2.75], [9.87, 0.85, 1.13], [7.93, 2.9, 6.95], [7.46, 7.01, 0.28], [6.09, 7.54, 8.51], [1.74, 9.72, 8.15], [3.39, 6.68, 3.17], [10.5, 7.38, 2.57], [1.48, 8.48, 3.84], [1.69, 6.21, 1.12], [6.6, 10.17, 2.36], [3.66, 8.51, 10.11], [0.84, 10.68, 2.6], [8.87, 6.69, 5.45], [10.21, 4.18, 5.32]], "Ta": [[5.24, 7.59, 10.41]], "Ti": [[5.05, 7.25, 3.27], [1.56, 6.67, 3.11], [0.76, 1.73, 2.05], [6.77, 2.1, 4.26], [4.41, 4.22, 9.33], [9.4, 7.55, 6.98], [9.05, 4.41, 6.65], [4.89, 0.83, 8.04], [10.65, 0.0, 10.42], [8.98, 1.81, 8.14], [10.58, 9.25, 3.04], [6.13, 3.72, 6.91], [3.15, 1.86, 10.72], [1.91, 8.52, 9.51], [8.69, 7.2, 1.85], [0.58, 10.75, 7.16], [1.14, 4.28, 4.66], [2.8, 9.61, 4.54], [6.76, 2.8, 10.41], [1.16, 3.37, 8.25], [8.56, 3.5, 2.35], [1.87, 6.5, 7.01]]}}, "density": {"method": "The volume that VASP's r²SCAN+rVV10 gave after the learned potential's quench.", "known_error": "It was 4% from the measured density (root mean square) in 45 oxide glasses and dense films.", "g_per_cm3": 4.21}, "thermal_conductivity": {"method": "Calculated by the harmonic theory of Allen and Feldman, in r²SCAN+rVV10 without spin, by our plane-wave PAW DFT code. That relaxed the cell's atoms again at its volume, to 0.003 eV/Å, and found its force constants by perturbation theory, at 500 eV and Γ. They were interpolated to 4×4×4 wavevectors, with the long-ranged forces of the Born charges. A mode's diffusivity sums its couplings to the others by the heat flux, and we gave that sum's delta function a Gaussian's standard deviation of 1.2 meV, which is four spacings of the lower half of the modes. The modes have Bose–Einstein statistics, and the structure is frozen at every temperature. Anharmonicity, the long free paths of sound waves, any electrons' heat and a film's interfaces are left out.", "known_error": "It usually reads low, and it failed its check on films. For about 55 bulk oxide glasses at room temperature, it gave a median 0.8 of the measured value, and 0.65 to 1.1 for eight in ten. About a quarter of those were measured as diffusivities, which we multiplied by our own heat capacities. For 19 oxide and nitride films the median was 0.8 too, but that range was 0.5 to 1.6, and it predicted the changes between one laboratory's films no better than assuming none. In–Zn and In–Ga–Zn oxides read 0.45 to 0.75, and no oxide of Hf or Zr could be checked. Other temperatures are nearly unchecked, and the cold values can be much lower still, as Si₃N₄'s was at 100 K.", "at_300_k_w_per_m_k": 1.08, "along_x_y_and_z_at_300_k_w_per_m_k": [1.05, 1.09, 1.1], "by_temperature_w_per_m_k": {"100 K": 0.512, "150 K": 0.73, "200 K": 0.886, "250 K": 0.998, "300 K": 1.08, "400 K": 1.19, "500 K": 1.25, "600 K": 1.28}}, "dielectric_response": {"method": "Perturbation theory in r²SCAN+rVV10 by our DFT code, on a shifted 2×2×2 mesh, with the ions' part from the harmonic modes at Γ. One soft mode can dominate that part in a cell.", "known_error": "These weren't themselves checked against measurements. In 356 oxide cells both constants were a median 2% above those of a method in VASP, whose static constant erred by about 25% against measured oxides. That one was 1.6 to 1.8 times too high for five of nine films with much La or Zr, and only 0.4 to 0.6 of the four highest measured constants, those of Nb₂O₅, SrTa₂O₆, LaLuO₃ and a bismuth borate.", "electronic_dielectric_constant": 5.22, "static_dielectric_constant": 33.1, "mean_born_charges_e": {"Nb": 6.35, "O": -2.64, "Ta": 7.29, "Ti": 5.34}}, "run_times": ["r²SCAN+rVV10 relaxation, perturbation theory with a field and Allen–Feldman sums in our DFT code (101 atoms): 559 s on 16 vCPUs (AMD EPYC)."]}